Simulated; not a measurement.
{"material": "amorphous Ti₀.₈Sc₀.₂O₁.₉ on GaN", "family": "amorphous insulators on GaN and silicon carbide", "design": {"channel": "GaN", "host": "Ti", "guest": "Sc", "share": 0.2, "nitrogen": 0}, "what": "one periodic stack of amorphous Ti₀.₈Sc₀.₂O₁.₉ and GaN(0001), with two interfaces", "formula": "Ga120Sc8Ti32H18N120O85", "method": "Quenched from the melt with the learned potential PET-MAD, and partly relaxed in r²SCAN with the channel's inner planes held. The barriers use this stack's line-up, HSE06 edges for the channel, and dielectric-dependent PBE0 edges for the vibrating glass. The channel is two mirrored halves, whose backs are capped with hydrogen and face each other across a gap.", "check_against_measurements": {"summary": "Barriers for holes were compared with 18 photoemission values from three groups, mostly of simple oxides on GaN. A change of insulator within one group's values was 0.63 eV off, against 1.03 eV for predicting no change, but among the metal oxides alone it was hardly better than predicting no change. Barriers for electrons failed the same check (1.6 eV off, no better than no change), and oxynitrides, the interface's own dipole and the other properties are unchecked.", "properties": {"barrier for holes": {"bar": "missed, with an error in a change of 0.63 eV, where 0.5 was allowed and predicting no change gives 1.03", "least_change_taken_as_resolved": "0.65 eV"}}, "failed": {"barrier for electrons": "an error in a change of 1.63 eV, against a bar of 0.50 and 1.60 for predicting no change"}}, "known_limit": "Against 12 measured cases on GaN and SiC, ten of this method's conduction edges were within about 0.8 eV, as often high as low. MgO's was about 3 eV too low, and that of an oxide of Al and Ti 1.5 eV too high. So a change in the barrier for electrons between insulators was no better than predicting none.", "caveats": ["By our own rule, a cell is partly crystallised if its cations' strongest Bragg peak is over half a perfect crystal's. Glassy ones have 0.15 to 0.4 of it, and some lie between.", "The hybrid's gaps of these glasses can miss those of real films by about 2 eV either way. Silica's is 9.9 eV against a measured 8.9 (Afanas'ev and Stesmans, 2000), and MgO's barriers on GaN are 2.3 eV for holes and 0.1 for electrons, against a measured 1.2 and 2.8 (Supardan and colleagues, 2019)."], "against_photoemission": "This very pair wasn't compared. In the check's TiO₂ on GaN, the insulator's conduction edge over the channel's valence edge is 0.53 eV above one group's measured value, and the barrier for holes is 0.34 eV above one group's measured value. This design may miss by another amount.", "quench_ps": 14.1, "partly_crystallised": false, "strongest_bragg_peak_of_the_cations": 0.221, "barriers_ev": {"electrons": 0.749, "holes": 0.868}, "r2scan_gap_at_one_k_point_ev": 2.303, "largest_force_left_ev_angstrom": 0.049, "structure_from_learned_potential": {"lattice_angstrom": [[9.567, 5.524, 0.0], [-9.567, 5.524, 0.0], [0.0, 0.0, 45.992]], "sites_fractional": [["Ga", 0.0015, 0.5017, 0.6095], ["Ga", 0.1643, 0.8337, 0.612], ["Ga", 0.9953, 0.9946, 0.6088], ["Ga", 0.158, 0.3297, 0.6098], ["Ga", 0.3378, 0.6711, 0.6096], ["Ga", 0.3335, 0.1714, 0.6092], ["Ga", 0.4967, 0.5017, 0.6094], ["Ga", 0.6668, 0.8356, 0.6105], ["Ga", 0.5005, 0.0026, 0.6107], ["Ga", 0.6638, 0.3336, 0.6087], ["Ga", 0.8317, 0.666, 0.6095], ["Ga", 0.8279, 0.1683, 0.6099], ["N", 0.1695, 0.6699, 0.5969], ["N", 0.3313, 0.0011, 0.5977], ["N", 0.1629, 0.1649, 0.5959], ["N", 0.3267, 0.4969, 0.5966], ["N", 0.5035, 0.8393, 0.5956], ["N", 0.4986, 0.3367, 0.5952], ["N", 0.6651, 0.6675, 0.5962], ["N", 0.8327, 0.0033, 0.5965], ["N", 0.6635, 0.168, 0.5952], ["N", 0.8329, 0.4992, 0.5963], ["N", 0.9988, 0.831, 0.5954], ["N", 0.9957, 0.3328, 0.5954], ["Ga", 0.1673, 0.6675, 0.5541], ["Ga", 0.333, 0.9997, 0.5544], ["Ga", 0.1661, 0.1665, 0.5535], ["Ga", 0.3322, 0.4994, 0.5538], ["Ga", 0.5011, 0.8347, 0.5536], ["Ga", 0.4998, 0.3337, 0.5532], ["Ga", 0.6667, 0.667, 0.5537], ["Ga", 0.8332, 0.0007, 0.5538], ["Ga", 0.6662, 0.1665, 0.5533], ["Ga", 0.8334, 0.4998, 0.5536], ["Ga", 0.0004, 0.833, 0.5535], ["Ga", 0.9993, 0.333, 0.5534], ["N", 0.0, 0.5, 0.5397], ["N", 0.1667, 0.8333, 0.5397], ["N", 0.0, 0.0, 0.5397], ["N", 0.1667, 0.3333, 0.5397], ["N", 0.3333, 0.6667, 0.5397], ["N", 0.3333, 0.1667, 0.5397], ["N", 0.5, 0.5, 0.5397], ["N", 0.6667, 0.8333, 0.5397], ["N", 0.5, 0.0, 0.5397], ["N", 0.6667, 0.3333, 0.5397], ["N", 0.8333, 0.6667, 0.5397], ["N", 0.8333, 0.1667, 0.5397], ["Ga", 0.0, 0.5, 0.4971], ["Ga", 0.1667, 0.8333, 0.4971], ["Ga", 0.0, 0.0, 0.4971], ["Ga", 0.1667, 0.3333, 0.4971], ["Ga", 0.3333, 0.6667, 0.4971], ["Ga", 0.3333, 0.1667, 0.4971], ["Ga", 0.5, 0.5, 0.4971], ["Ga", 0.6667, 0.8333, 0.4971], ["Ga", 0.5, 0.0, 0.4971], ["Ga", 0.6667, 0.3333, 0.4971], ["Ga", 0.8333, 0.6667, 0.4971], ["Ga", 0.8333, 0.1667, 0.4971], ["N", 0.1667, 0.6667, 0.4832], ["N", 0.3333, 1.0, 0.4832], ["N", 0.1667, 0.1667, 0.4832], ["N", 0.3333, 0.5, 0.4832], ["N", 0.5, 0.8333, 0.4832], ["N", 0.5, 0.3333, 0.4832], ["N", 0.6667, 0.6667, 0.4832], ["N", 0.8333, 1.0, 0.4832], ["N", 0.6667, 0.1667, 0.4832], ["N", 0.8333, 0.5, 0.4832], ["N", 0.0, 0.8333, 0.4832], ["N", 1.0, 0.3333, 0.4832], ["Ga", 0.1667, 0.6667, 0.4406], ["Ga", 0.3333, 1.0, 0.4406], ["Ga", 0.1667, 0.1667, 0.4406], ["Ga", 0.3333, 0.5, 0.4406], ["Ga", 0.5, 0.8333, 0.4406], ["Ga", 0.5, 0.3333, 0.4406], ["Ga", 0.6667, 0.6667, 0.4406], ["Ga", 0.8333, 1.0, 0.4406], ["Ga", 0.6667, 0.1667, 0.4406], ["Ga", 0.8333, 0.5, 0.4406], ["Ga", 0.0, 0.8333, 0.4406], ["Ga", 1.0, 0.3333, 0.4406], ["N", 0.0, 0.5, 0.4267], ["N", 0.1667, 0.8333, 0.4267], ["N", 0.0, 0.0, 0.4267], ["N", 0.1667, 0.3333, 0.4267], ["N", 0.3333, 0.6667, 0.4267], ["N", 0.3333, 0.1667, 0.4267], ["N", 0.5, 0.5, 0.4267], ["N", 0.6667, 0.8333, 0.4267], ["N", 0.5, 0.0, 0.4267], ["N", 0.6667, 0.3333, 0.4267], ["N", 0.8333, 0.6667, 0.4267], ["N", 0.8333, 0.1667, 0.4267], ["Ga", 0.0, 0.5, 0.3842], ["Ga", 0.1667, 0.8333, 0.3842], ["Ga", 0.0, 0.0, 0.3842], ["Ga", 0.1667, 0.3333, 0.3842], ["Ga", 0.3333, 0.6667, 0.3842], ["Ga", 0.3333, 0.1667, 0.3842], ["Ga", 0.5, 0.5, 0.3842], ["Ga", 0.6667, 0.8333, 0.3842], ["Ga", 0.5, 0.0, 0.3842], ["Ga", 0.6667, 0.3333, 0.3842], ["Ga", 0.8333, 0.6667, 0.3842], ["Ga", 0.8333, 0.1667, 0.3842], ["N", 0.1667, 0.6667, 0.3703], ["N", 0.3333, 1.0, 0.3703], ["N", 0.1667, 0.1667, 0.3703], ["N", 0.3333, 0.5, 0.3703], ["N", 0.5, 0.8333, 0.3703], ["N", 0.5, 0.3333, 0.3703], ["N", 0.6667, 0.6667, 0.3703], ["N", 0.8333, 1.0, 0.3703], ["N", 0.6667, 0.1667, 0.3703], ["N", 0.8333, 0.5, 0.3703], ["N", 0.0, 0.8333, 0.3703], ["N", 1.0, 0.3333, 0.3703], ["H", 0.3333, 1.0, 0.3481], ["H", 0.1667, 0.1667, 0.3481], ["H", 0.3333, 0.5, 0.3481], ["H", 0.5, 0.8333, 0.3481], ["H", 0.6667, 0.6667, 0.3481], ["H", 0.6667, 0.1667, 0.3481], ["H", 0.8333, 0.5, 0.3481], ["H", 0.0, 0.8333, 0.3481], ["H", 1.0, 0.3333, 0.3481], ["Ga", 0.0011, 0.5023, 0.9999], ["Ga", 0.1681, 0.8335, 0.0005], ["Ga", 0.0018, 0.9992, 0.0002], ["Ga", 0.1654, 0.3314, 0.9993], ["Ga", 0.3351, 0.6678, 0.9995], ["Ga", 0.3325, 0.1643, 0.0016], ["Ga", 0.5005, 0.5005, 0.0001], ["Ga", 0.6645, 0.8314, 0.0009], ["Ga", 0.502, 0.9987, 0.0025], ["Ga", 0.6664, 0.3346, 0.0015], ["Ga", 0.8326, 0.6718, 0.998], ["Ga", 0.8317, 0.1684, 0.9984], ["N", 0.1693, 0.6682, 0.0144], ["N", 0.3341, 0.9992, 0.0147], ["N", 0.1666, 0.1662, 0.0146], ["N", 0.3322, 0.4992, 0.0129], ["N", 0.4995, 0.8315, 0.0153], ["N", 0.4978, 0.3328, 0.014], ["N", 0.6669, 0.6664, 0.0146], ["N", 0.8337, 0.0011, 0.0125], ["N", 0.667, 0.1674, 0.0149], ["N", 0.8341, 0.5052, 0.013], ["N", 0.0008, 0.832, 0.0136], ["N", 0.9996, 0.3336, 0.0131], ["Ga", 0.1675, 0.667, 0.0564], ["Ga", 0.3332, 0.9996, 0.0569], ["Ga", 0.1666, 0.1667, 0.0566], ["Ga", 0.3332, 0.5, 0.0559], ["Ga", 0.4996, 0.8324, 0.057], ["Ga", 0.4997, 0.3334, 0.0565], ["Ga", 0.6672, 0.6666, 0.0565], ["Ga", 0.8335, 0.0006, 0.0557], ["Ga", 0.6673, 0.1668, 0.0568], ["Ga", 0.8341, 0.5018, 0.0559], ["Ga", 0.9998, 0.8326, 0.0562], ["Ga", 0.9999, 0.3333, 0.0558], ["N", 0.0, 0.5, 0.0704], ["N", 0.1667, 0.8333, 0.0704], ["N", 0.0, 0.0, 0.0704], ["N", 0.1667, 0.3333, 0.0704], ["N", 0.3333, 0.6667, 0.0704], ["N", 0.3333, 0.1667, 0.0704], ["N", 0.5, 0.5, 0.0704], ["N", 0.6667, 0.8333, 0.0704], ["N", 0.5, 0.0, 0.0704], ["N", 0.6667, 0.3333, 0.0704], ["N", 0.8333, 0.6667, 0.0704], ["N", 0.8333, 0.1667, 0.0704], ["Ga", 0.0, 0.5, 0.1129], ["Ga", 0.1667, 0.8333, 0.1129], ["Ga", 0.0, 0.0, 0.1129], ["Ga", 0.1667, 0.3333, 0.1129], ["Ga", 0.3333, 0.6667, 0.1129], ["Ga", 0.3333, 0.1667, 0.1129], ["Ga", 0.5, 0.5, 0.1129], ["Ga", 0.6667, 0.8333, 0.1129], ["Ga", 0.5, 0.0, 0.1129], ["Ga", 0.6667, 0.3333, 0.1129], ["Ga", 0.8333, 0.6667, 0.1129], ["Ga", 0.8333, 0.1667, 0.1129], ["N", 0.1667, 0.6667, 0.1269], ["N", 0.3333, 1.0, 0.1269], ["N", 0.1667, 0.1667, 0.1269], ["N", 0.3333, 0.5, 0.1269], ["N", 0.5, 0.8333, 0.1269], ["N", 0.5, 0.3333, 0.1269], ["N", 0.6667, 0.6667, 0.1269], ["N", 0.8333, 1.0, 0.1269], ["N", 0.6667, 0.1667, 0.1269], ["N", 0.8333, 0.5, 0.1269], ["N", 0.0, 0.8333, 0.1269], ["N", 1.0, 0.3333, 0.1269], ["Ga", 0.1667, 0.6667, 0.1694], ["Ga", 0.3333, 1.0, 0.1694], ["Ga", 0.1667, 0.1667, 0.1694], ["Ga", 0.3333, 0.5, 0.1694], ["Ga", 0.5, 0.8333, 0.1694], ["Ga", 0.5, 0.3333, 0.1694], ["Ga", 0.6667, 0.6667, 0.1694], ["Ga", 0.8333, 1.0, 0.1694], ["Ga", 0.6667, 0.1667, 0.1694], ["Ga", 0.8333, 0.5, 0.1694], ["Ga", 0.0, 0.8333, 0.1694], ["Ga", 1.0, 0.3333, 0.1694], ["N", 0.0, 0.5, 0.1833], ["N", 0.1667, 0.8333, 0.1833], ["N", 0.0, 0.0, 0.1833], ["N", 0.1667, 0.3333, 0.1833], ["N", 0.3333, 0.6667, 0.1833], ["N", 0.3333, 0.1667, 0.1833], ["N", 0.5, 0.5, 0.1833], ["N", 0.6667, 0.8333, 0.1833], ["N", 0.5, 0.0, 0.1833], ["N", 0.6667, 0.3333, 0.1833], ["N", 0.8333, 0.6667, 0.1833], ["N", 0.8333, 0.1667, 0.1833], ["Ga", 0.0, 0.5, 0.2259], ["Ga", 0.1667, 0.8333, 0.2259], ["Ga", 0.0, 0.0, 0.2259], ["Ga", 0.1667, 0.3333, 0.2259], ["Ga", 0.3333, 0.6667, 0.2259], ["Ga", 0.3333, 0.1667, 0.2259], ["Ga", 0.5, 0.5, 0.2259], ["Ga", 0.6667, 0.8333, 0.2259], ["Ga", 0.5, 0.0, 0.2259], ["Ga", 0.6667, 0.3333, 0.2259], ["Ga", 0.8333, 0.6667, 0.2259], ["Ga", 0.8333, 0.1667, 0.2259], ["N", 0.1667, 0.6667, 0.2398], ["N", 0.3333, 1.0, 0.2398], ["N", 0.1667, 0.1667, 0.2398], ["N", 0.3333, 0.5, 0.2398], ["N", 0.5, 0.8333, 0.2398], ["N", 0.5, 0.3333, 0.2398], ["N", 0.6667, 0.6667, 0.2398], ["N", 0.8333, 1.0, 0.2398], ["N", 0.6667, 0.1667, 0.2398], ["N", 0.8333, 0.5, 0.2398], ["N", 0.0, 0.8333, 0.2398], ["N", 1.0, 0.3333, 0.2398], ["H", 0.3333, 1.0, 0.262], ["H", 0.1667, 0.1667, 0.262], ["H", 0.3333, 0.5, 0.262], ["H", 0.5, 0.8333, 0.262], ["H", 0.6667, 0.6667, 0.262], ["H", 0.6667, 0.1667, 0.262], ["H", 0.8333, 0.5, 0.262], ["H", 0.0, 0.8333, 0.262], ["H", 1.0, 0.3333, 0.262], ["Ti", 0.7124, 0.2391, 0.9376], ["Sc", 0.5199, 0.334, 0.9034], ["O", 0.022, 0.0954, 0.7983], ["O", 0.1465, 0.1981, 0.8432], ["O", 0.3049, 0.8679, 0.8562], ["O", 0.8862, 0.1681, 0.7468], ["O", 0.2918, 0.422, 0.8009], ["O", 0.4275, 0.582, 0.7503], ["O", 0.7788, 0.8492, 0.9145], ["O", 0.5199, 0.3957, 0.7525], ["Ti", 0.2146, 0.2309, 0.8054], ["Ti", 0.1704, 0.6701, 0.9409], ["O", 0.0974, 0.9521, 0.8566], ["O", 0.5748, 0.9511, 0.8527], ["O", 0.7796, 0.2433, 0.8313], ["O", 0.8953, 0.0594, 0.6931], ["O", 0.4574, 0.4413, 0.8675], ["O", 0.3362, 0.6825, 0.9588], ["O", 0.8094, 0.1939, 0.6498], ["Ti", 0.6868, 0.4623, 0.7781], ["O", 0.8111, 0.3406, 0.6909], ["Sc", 0.9267, 0.8034, 0.7475], ["O", 0.3204, 0.2678, 0.9115], ["O", 0.7739, 0.9781, 0.815], ["O", 0.6392, 0.0827, 0.7093], ["O", 0.3238, 0.2099, 0.6489], ["Ti", 0.807, 0.474, 0.714], ["O", 0.6276, 0.7236, 0.7015], ["O", 0.4929, 0.7288, 0.8045], ["Ti", 0.3445, 0.9982, 0.9391], ["Ti", 0.6498, 0.6555, 0.9385], ["O", 0.0088, 0.9824, 0.6493], ["O", 0.8501, 0.6619, 0.6492], ["O", 0.6272, 0.9827, 0.9086], ["O", 0.6246, 0.8055, 0.9615], ["O", 0.0285, 0.5362, 0.9611], ["Sc", 0.4669, 0.0136, 0.8835], ["O", 0.0294, 0.0011, 0.9607], ["O", 0.4084, 0.6983, 0.6466], ["O", 0.3649, 0.8514, 0.9171], ["Ti", 0.5061, 0.8411, 0.9376], ["O", 0.7721, 0.832, 0.7696], ["O", 0.0656, 0.3514, 0.7051], ["O", 0.9514, 0.7463, 0.9046], ["O", 0.3564, 0.2043, 0.8215], ["Ti", 0.6693, 0.0695, 0.8187], ["O", 0.5283, 0.5163, 0.9604], ["O", 0.524, 0.1526, 0.9204], ["Ti", 0.8859, 0.447, 0.831], ["O", 0.0433, 0.4782, 0.816], ["O", 0.052, 0.7385, 0.7658], ["O", 0.4936, 0.5032, 0.65], ["Ti", 0.1469, 0.1483, 0.6642], ["O", 0.4665, 0.002, 0.8095], ["O", 0.5986, 0.2925, 0.7996], ["O", 0.7044, 0.8415, 0.6497], ["O", 0.3146, 0.1319, 0.9609], ["Ti", 0.0794, 0.6101, 0.7833], ["Ti", 0.6755, 0.1608, 0.745], ["Sc", 0.3502, 0.2265, 0.7328], ["O", 0.4945, 0.9806, 0.9622], ["O", 0.6761, 0.5449, 0.9098], ["Sc", 0.1155, 0.789, 0.8766], ["O", 0.8868, 0.8234, 0.8238], ["O", 0.106, 0.2855, 0.65], ["O", 0.6283, 0.5397, 0.8058], ["Ti", 0.6265, 0.1631, 0.6749], ["O", 0.6858, 0.0623, 0.7771], ["O", 0.3199, 0.5919, 0.6977], ["Ti", 0.2292, 0.4696, 0.7267], ["O", 0.2618, 0.9902, 0.9045], ["O", 0.9763, 0.6154, 0.7042], ["O", 0.8058, 0.3816, 0.9102], ["O", 0.4944, 0.1276, 0.7531], ["O", 0.1161, 0.641, 0.905], ["O", 0.9912, 0.0118, 0.7466], ["Ti", 0.468, 0.6323, 0.6741], ["Ti", 0.4721, 0.6103, 0.8744], ["O", 0.3587, 0.6562, 0.8555], ["Ti", 0.963, 0.3366, 0.6701], ["Sc", 0.5399, 0.3672, 0.8375], ["Ti", 0.4298, 0.1297, 0.7906], ["O", 0.9235, 0.8234, 0.7006], ["O", 0.1461, 0.818, 0.652], ["Ti", 0.7059, 0.9064, 0.8827], ["O", 0.7156, 0.4368, 0.8611], ["O", 0.5226, 0.0286, 0.6505], ["Ti", 0.9471, 0.8845, 0.9266], ["O", 0.7585, 0.3581, 0.7477], ["O", 0.1776, 0.1387, 0.7016], ["Ti", 0.835, 0.5396, 0.8914], ["O", 0.4616, 0.1955, 0.8697], ["O", 0.7571, 0.6002, 0.7454], ["O", 0.639, 0.7412, 0.8584], ["O", 0.02, 0.4886, 0.6493], ["Ti", 0.1832, 0.1729, 0.9399], ["O", 0.204, 0.3018, 0.7426], ["O", 0.8218, 0.7195, 0.9587], ["O", 0.5105, 0.6881, 0.9116], ["Ti", 0.9729, 0.9961, 0.8374], ["Ti", 0.991, 0.736, 0.6737], ["Ti", 0.0221, 0.1625, 0.7249], ["Ti", 0.5138, 0.3565, 0.6729], ["Ti", 0.8031, 0.8775, 0.6827], ["O", 0.966, 0.5984, 0.8588], ["Ti", 0.3452, 0.5912, 0.785], ["O", 0.6671, 0.3326, 0.9619], ["O", 0.2773, 0.1377, 0.7725], ["O", 0.4853, 0.211, 0.6955], ["Ti", 0.388, 0.8054, 0.8317], ["O", 0.8092, 0.1814, 0.9591], ["O", 0.1662, 0.3, 0.9599], ["Sc", 0.6927, 0.7514, 0.8118], ["O", 0.8661, 0.0198, 0.8675], ["O", 0.8669, 0.5246, 0.7961], ["O", 0.188, 0.8392, 0.9593], ["O", 0.2573, 0.7113, 0.801], ["Sc", 0.2416, 0.1365, 0.8737], ["O", 0.0655, 0.0577, 0.9091], ["O", 0.6681, 0.4915, 0.6962], ["O", 0.6248, 0.3178, 0.6486], ["Ti", 0.854, 0.0226, 0.7753], ["O", 0.4223, 0.427, 0.7036], ["O", 0.1705, 0.5418, 0.7578], ["Ti", 0.5644, 0.5495, 0.7286]]}, "structure_after_r2scan": {"lattice_angstrom": [[9.567, 5.524, 0.0], [-9.567, 5.524, 0.0], [0.0, 0.0, 45.992]], "sites_fractional": [["Ga", 0.0014, 0.5005, 0.6095], ["Ga", 0.1645, 0.8326, 0.6117], ["Ga", 0.9951, 0.9937, 0.6085], ["Ga", 0.1582, 0.329, 0.6097], ["Ga", 0.3357, 0.6694, 0.6089], ["Ga", 0.3338, 0.1704, 0.609], ["Ga", 0.4971, 0.5009, 0.6099], ["Ga", 0.6649, 0.8334, 0.6112], ["Ga", 0.5005, 0.0008, 0.6106], ["Ga", 0.6641, 0.3324, 0.6091], ["Ga", 0.8322, 0.6666, 0.6102], ["Ga", 0.8285, 0.1675, 0.6101], ["N", 0.168, 0.6685, 0.5965], ["N", 0.3318, 0.0004, 0.5975], ["N", 0.1629, 0.1641, 0.5958], ["N", 0.3276, 0.4958, 0.5965], ["N", 0.503, 0.8375, 0.5955], ["N", 0.4993, 0.3363, 0.5955], ["N", 0.6654, 0.6669, 0.5965], ["N", 0.8308, 0.0008, 0.5969], ["N", 0.6641, 0.1673, 0.5953], ["N", 0.8329, 0.4997, 0.5968], ["N", 0.9989, 0.8302, 0.5954], ["N", 0.9956, 0.332, 0.5953], ["Ga", 0.167, 0.6673, 0.5539], ["Ga", 0.3331, 0.9996, 0.5543], ["Ga", 0.1661, 0.1665, 0.5535], ["Ga", 0.3324, 0.4991, 0.5538], ["Ga", 0.5012, 0.8346, 0.5536], ["Ga", 0.5001, 0.3341, 0.5533], ["Ga", 0.6668, 0.667, 0.5539], ["Ga", 0.8325, 0.0001, 0.554], ["Ga", 0.6663, 0.1665, 0.5534], ["Ga", 0.8333, 0.5001, 0.5539], ["Ga", 0.0002, 0.8326, 0.5535], ["Ga", 0.9993, 0.333, 0.5534], ["N", 0.0, 0.5, 0.5397], ["N", 0.1667, 0.8333, 0.5397], ["N", 0.0, 0.0, 0.5397], ["N", 0.1667, 0.3333, 0.5397], ["N", 0.3333, 0.6667, 0.5397], ["N", 0.3333, 0.1667, 0.5397], ["N", 0.5, 0.5, 0.5397], ["N", 0.6667, 0.8333, 0.5397], ["N", 0.5, 0.0, 0.5397], ["N", 0.6667, 0.3333, 0.5397], ["N", 0.8333, 0.6667, 0.5397], ["N", 0.8333, 0.1667, 0.5397], ["Ga", 0.0, 0.5, 0.4971], ["Ga", 0.1667, 0.8333, 0.4971], ["Ga", 0.0, 0.0, 0.4971], ["Ga", 0.1667, 0.3333, 0.4971], ["Ga", 0.3333, 0.6667, 0.4971], ["Ga", 0.3333, 0.1667, 0.4971], ["Ga", 0.5, 0.5, 0.4971], ["Ga", 0.6667, 0.8333, 0.4971], ["Ga", 0.5, 0.0, 0.4971], ["Ga", 0.6667, 0.3333, 0.4971], ["Ga", 0.8333, 0.6667, 0.4971], ["Ga", 0.8333, 0.1667, 0.4971], ["N", 0.1667, 0.6667, 0.4832], ["N", 0.3333, 1.0, 0.4832], ["N", 0.1667, 0.1667, 0.4832], ["N", 0.3333, 0.5, 0.4832], ["N", 0.5, 0.8333, 0.4832], ["N", 0.5, 0.3333, 0.4832], ["N", 0.6667, 0.6667, 0.4832], ["N", 0.8333, 1.0, 0.4832], ["N", 0.6667, 0.1667, 0.4832], ["N", 0.8333, 0.5, 0.4832], ["N", 0.0, 0.8333, 0.4832], ["N", 1.0, 0.3333, 0.4832], ["Ga", 0.1667, 0.6667, 0.4406], ["Ga", 0.3333, 1.0, 0.4406], ["Ga", 0.1667, 0.1667, 0.4406], ["Ga", 0.3333, 0.5, 0.4406], ["Ga", 0.5, 0.8333, 0.4406], ["Ga", 0.5, 0.3333, 0.4406], ["Ga", 0.6667, 0.6667, 0.4406], ["Ga", 0.8333, 1.0, 0.4406], ["Ga", 0.6667, 0.1667, 0.4406], ["Ga", 0.8333, 0.5, 0.4406], ["Ga", 0.0, 0.8333, 0.4406], ["Ga", 1.0, 0.3333, 0.4406], ["N", 0.0, 0.5, 0.4267], ["N", 0.1667, 0.8333, 0.4267], ["N", 0.0, 0.0, 0.4267], ["N", 0.1667, 0.3333, 0.4267], ["N", 0.3333, 0.6667, 0.4267], ["N", 0.3333, 0.1667, 0.4267], ["N", 0.5, 0.5, 0.4267], ["N", 0.6667, 0.8333, 0.4267], ["N", 0.5, 0.0, 0.4267], ["N", 0.6667, 0.3333, 0.4267], ["N", 0.8333, 0.6667, 0.4267], ["N", 0.8333, 0.1667, 0.4267], ["Ga", 0.0, 0.5, 0.3842], ["Ga", 0.1667, 0.8333, 0.3842], ["Ga", 0.0, 0.0, 0.3842], ["Ga", 0.1667, 0.3333, 0.3842], ["Ga", 0.3333, 0.6667, 0.3842], ["Ga", 0.3333, 0.1667, 0.3842], ["Ga", 0.5, 0.5, 0.3842], ["Ga", 0.6667, 0.8333, 0.3842], ["Ga", 0.5, 0.0, 0.3842], ["Ga", 0.6667, 0.3333, 0.3842], ["Ga", 0.8333, 0.6667, 0.3842], ["Ga", 0.8333, 0.1667, 0.3842], ["N", 0.1667, 0.6667, 0.3703], ["N", 0.3333, 1.0, 0.3703], ["N", 0.1667, 0.1667, 0.3703], ["N", 0.3333, 0.5, 0.3703], ["N", 0.5, 0.8333, 0.3703], ["N", 0.5, 0.3333, 0.3703], ["N", 0.6667, 0.6667, 0.3703], ["N", 0.8333, 1.0, 0.3703], ["N", 0.6667, 0.1667, 0.3703], ["N", 0.8333, 0.5, 0.3703], ["N", 0.0, 0.8333, 0.3703], ["N", 1.0, 0.3333, 0.3703], ["H", 0.3333, 1.0, 0.3481], ["H", 0.1667, 0.1667, 0.3481], ["H", 0.3333, 0.5, 0.3481], ["H", 0.5, 0.8333, 0.3481], ["H", 0.6667, 0.6667, 0.3481], ["H", 0.6667, 0.1667, 0.3481], ["H", 0.8333, 0.5, 0.3481], ["H", 0.0, 0.8333, 0.3481], ["H", 1.0, 0.3333, 0.3481], ["Ga", 0.0036, 0.503, 0.9995], ["Ga", 0.1703, 0.8337, 0.0003], ["Ga", 0.0033, 0.999, 0.0003], ["Ga", 0.1667, 0.331, 0.9993], ["Ga", 0.337, 0.668, 0.9995], ["Ga", 0.3339, 0.164, 0.0013], ["Ga", 0.5018, 0.5007, 0.0004], ["Ga", 0.6665, 0.8317, 0.0009], ["Ga", 0.5039, 0.9993, 0.0019], ["Ga", 0.6679, 0.3342, 0.0014], ["Ga", 0.8342, 0.6719, 0.9983], ["Ga", 0.8333, 0.1684, 0.9986], ["N", 0.1713, 0.6687, 0.0143], ["N", 0.336, 0.9993, 0.0146], ["N", 0.1683, 0.166, 0.0146], ["N", 0.3334, 0.4993, 0.013], ["N", 0.5014, 0.8322, 0.015], ["N", 0.4993, 0.3327, 0.0139], ["N", 0.6686, 0.6669, 0.0147], ["N", 0.8356, 0.0012, 0.0126], ["N", 0.6685, 0.1674, 0.0148], ["N", 0.8359, 0.5049, 0.0128], ["N", 0.0029, 0.8321, 0.0137], ["N", 0.0012, 0.334, 0.013], ["Ga", 0.1676, 0.6671, 0.0563], ["Ga", 0.3335, 0.9996, 0.0567], ["Ga", 0.1668, 0.1668, 0.0566], ["Ga", 0.3331, 0.5, 0.0559], ["Ga", 0.4998, 0.8327, 0.0568], ["Ga", 0.4998, 0.3333, 0.0565], ["Ga", 0.6674, 0.6667, 0.0565], ["Ga", 0.8337, 0.0006, 0.0558], ["Ga", 0.6673, 0.1667, 0.0567], ["Ga", 0.8343, 0.5017, 0.0558], ["Ga", 0.0002, 0.8327, 0.0562], ["Ga", 0.0001, 0.3334, 0.0557], ["N", 0.0, 0.5, 0.0704], ["N", 0.1667, 0.8333, 0.0704], ["N", 0.0, 0.0, 0.0704], ["N", 0.1667, 0.3333, 0.0704], ["N", 0.3333, 0.6667, 0.0704], ["N", 0.3333, 0.1667, 0.0704], ["N", 0.5, 0.5, 0.0704], ["N", 0.6667, 0.8333, 0.0704], ["N", 0.5, 0.0, 0.0704], ["N", 0.6667, 0.3333, 0.0704], ["N", 0.8333, 0.6667, 0.0704], ["N", 0.8333, 0.1667, 0.0704], ["Ga", 0.0, 0.5, 0.1129], ["Ga", 0.1667, 0.8333, 0.1129], ["Ga", 0.0, 0.0, 0.1129], ["Ga", 0.1667, 0.3333, 0.1129], ["Ga", 0.3333, 0.6667, 0.1129], ["Ga", 0.3333, 0.1667, 0.1129], ["Ga", 0.5, 0.5, 0.1129], ["Ga", 0.6667, 0.8333, 0.1129], ["Ga", 0.5, 0.0, 0.1129], ["Ga", 0.6667, 0.3333, 0.1129], ["Ga", 0.8333, 0.6667, 0.1129], ["Ga", 0.8333, 0.1667, 0.1129], ["N", 0.1667, 0.6667, 0.1269], ["N", 0.3333, 1.0, 0.1269], ["N", 0.1667, 0.1667, 0.1269], ["N", 0.3333, 0.5, 0.1269], ["N", 0.5, 0.8333, 0.1269], ["N", 0.5, 0.3333, 0.1269], ["N", 0.6667, 0.6667, 0.1269], ["N", 0.8333, 1.0, 0.1269], ["N", 0.6667, 0.1667, 0.1269], ["N", 0.8333, 0.5, 0.1269], ["N", 0.0, 0.8333, 0.1269], ["N", 1.0, 0.3333, 0.1269], ["Ga", 0.1667, 0.6667, 0.1694], ["Ga", 0.3333, 1.0, 0.1694], ["Ga", 0.1667, 0.1667, 0.1694], ["Ga", 0.3333, 0.5, 0.1694], ["Ga", 0.5, 0.8333, 0.1694], ["Ga", 0.5, 0.3333, 0.1694], ["Ga", 0.6667, 0.6667, 0.1694], ["Ga", 0.8333, 1.0, 0.1694], ["Ga", 0.6667, 0.1667, 0.1694], ["Ga", 0.8333, 0.5, 0.1694], ["Ga", 0.0, 0.8333, 0.1694], ["Ga", 1.0, 0.3333, 0.1694], ["N", 0.0, 0.5, 0.1833], ["N", 0.1667, 0.8333, 0.1833], ["N", 0.0, 0.0, 0.1833], ["N", 0.1667, 0.3333, 0.1833], ["N", 0.3333, 0.6667, 0.1833], ["N", 0.3333, 0.1667, 0.1833], ["N", 0.5, 0.5, 0.1833], ["N", 0.6667, 0.8333, 0.1833], ["N", 0.5, 0.0, 0.1833], ["N", 0.6667, 0.3333, 0.1833], ["N", 0.8333, 0.6667, 0.1833], ["N", 0.8333, 0.1667, 0.1833], ["Ga", 0.0, 0.5, 0.2259], ["Ga", 0.1667, 0.8333, 0.2259], ["Ga", 0.0, 0.0, 0.2259], ["Ga", 0.1667, 0.3333, 0.2259], ["Ga", 0.3333, 0.6667, 0.2259], ["Ga", 0.3333, 0.1667, 0.2259], ["Ga", 0.5, 0.5, 0.2259], ["Ga", 0.6667, 0.8333, 0.2259], ["Ga", 0.5, 0.0, 0.2259], ["Ga", 0.6667, 0.3333, 0.2259], ["Ga", 0.8333, 0.6667, 0.2259], ["Ga", 0.8333, 0.1667, 0.2259], ["N", 0.1667, 0.6667, 0.2398], ["N", 0.3333, 1.0, 0.2398], ["N", 0.1667, 0.1667, 0.2398], ["N", 0.3333, 0.5, 0.2398], ["N", 0.5, 0.8333, 0.2398], ["N", 0.5, 0.3333, 0.2398], ["N", 0.6667, 0.6667, 0.2398], ["N", 0.8333, 1.0, 0.2398], ["N", 0.6667, 0.1667, 0.2398], ["N", 0.8333, 0.5, 0.2398], ["N", 0.0, 0.8333, 0.2398], ["N", 1.0, 0.3333, 0.2398], ["H", 0.3333, 1.0, 0.262], ["H", 0.1667, 0.1667, 0.262], ["H", 0.3333, 0.5, 0.262], ["H", 0.5, 0.8333, 0.262], ["H", 0.6667, 0.6667, 0.262], ["H", 0.6667, 0.1667, 0.262], ["H", 0.8333, 0.5, 0.262], ["H", 0.0, 0.8333, 0.262], ["H", 1.0, 0.3333, 0.262], ["Ti", 0.7136, 0.2344, 0.9379], ["Sc", 0.5206, 0.3289, 0.9013], ["O", 0.0227, 0.0928, 0.7971], ["O", 0.1553, 0.1827, 0.8412], ["O", 0.3056, 0.8594, 0.8552], ["O", 0.8885, 0.1622, 0.7455], ["O", 0.2972, 0.4146, 0.8001], ["O", 0.4369, 0.5714, 0.7502], ["O", 0.786, 0.8433, 0.9134], ["O", 0.5289, 0.3869, 0.7526], ["Ti", 0.2194, 0.2221, 0.8026], ["Ti", 0.1783, 0.67, 0.9408], ["O", 0.0897, 0.9376, 0.8581], ["O", 0.578, 0.9472, 0.8522], ["O", 0.7874, 0.2378, 0.8318], ["O", 0.8908, 0.0382, 0.694], ["O", 0.4605, 0.4405, 0.8668], ["O", 0.3431, 0.6846, 0.959], ["O", 0.8134, 0.19, 0.65], ["Ti", 0.6944, 0.4536, 0.7785], ["O", 0.8129, 0.3315, 0.6915], ["Sc", 0.9309, 0.7967, 0.7477], ["O", 0.3214, 0.263, 0.9114], ["O", 0.7762, 0.9715, 0.8147], ["O", 0.6415, 0.0736, 0.7085], ["O", 0.3256, 0.2084, 0.6486], ["Ti", 0.8098, 0.4681, 0.7146], ["O", 0.6487, 0.7172, 0.702], ["O", 0.4975, 0.7227, 0.8039], ["Ti", 0.351, 0.9973, 0.9388], ["Ti", 0.6523, 0.6527, 0.9387], ["O", 0.0034, 0.982, 0.6489], ["O", 0.8497, 0.675, 0.6503], ["O", 0.6358, 0.9801, 0.9083], ["O", 0.633, 0.8096, 0.9614], ["O", 0.0344, 0.5363, 0.9607], ["Sc", 0.4653, 0.0098, 0.8825], ["O", 0.0322, 0.9988, 0.9609], ["O", 0.3923, 0.6899, 0.6464], ["O", 0.3742, 0.8538, 0.9171], ["Ti", 0.5156, 0.841, 0.9366], ["O", 0.7745, 0.8254, 0.7691], ["O", 0.076, 0.3479, 0.7037], ["O", 0.956, 0.7354, 0.9059], ["O", 0.3682, 0.2066, 0.8177], ["Ti", 0.6741, 0.0647, 0.8186], ["O", 0.5286, 0.5181, 0.9608], ["O", 0.5277, 0.1516, 0.9187], ["Ti", 0.8995, 0.4389, 0.8307], ["O", 0.0552, 0.4709, 0.8155], ["O", 0.0577, 0.7288, 0.7646], ["O", 0.4993, 0.5067, 0.6508], ["Ti", 0.1476, 0.147, 0.6634], ["O", 0.4715, 0.9965, 0.8087], ["O", 0.6087, 0.2864, 0.7996], ["O", 0.6773, 0.821, 0.6514], ["O", 0.318, 0.1304, 0.9607], ["Ti", 0.0865, 0.6016, 0.7819], ["Ti", 0.685, 0.1555, 0.7441], ["Sc", 0.3585, 0.217, 0.7318], ["O", 0.5009, 0.985, 0.9616], ["O", 0.6754, 0.5385, 0.911], ["Sc", 0.1168, 0.7779, 0.8766], ["O", 0.8953, 0.8213, 0.8209], ["O", 0.1061, 0.2836, 0.6493], ["O", 0.6372, 0.5346, 0.8059], ["Ti", 0.6299, 0.1559, 0.6746], ["O", 0.6917, 0.0578, 0.7768], ["O", 0.3509, 0.5916, 0.6982], ["Ti", 0.2432, 0.4639, 0.7252], ["O", 0.2642, 0.9808, 0.9037], ["O", 0.9797, 0.603, 0.7035], ["O", 0.8138, 0.3789, 0.9115], ["O", 0.5048, 0.1258, 0.7521], ["O", 0.1338, 0.6403, 0.9044], ["O", 0.9955, 0.0052, 0.7463], ["Ti", 0.4924, 0.6546, 0.6707], ["Ti", 0.4778, 0.609, 0.8742], ["O", 0.3646, 0.6528, 0.8551], ["Ti", 0.9651, 0.3368, 0.6704], ["Sc", 0.5405, 0.3629, 0.8367], ["Ti", 0.4358, 0.1238, 0.7893], ["O", 0.9419, 0.8215, 0.7008], ["O", 0.1476, 0.8159, 0.6516], ["Ti", 0.7142, 0.9047, 0.8823], ["O", 0.7017, 0.4219, 0.8643], ["O", 0.5241, 0.0221, 0.6501], ["Ti", 0.9517, 0.8769, 0.9271], ["O", 0.7677, 0.3518, 0.7478], ["O", 0.1781, 0.1349, 0.7005], ["Ti", 0.8311, 0.5292, 0.8922], ["O", 0.4493, 0.1844, 0.8682], ["O", 0.7645, 0.5919, 0.7449], ["O", 0.6457, 0.7394, 0.8582], ["O", 0.0162, 0.4889, 0.6494], ["Ti", 0.1858, 0.1709, 0.9404], ["O", 0.2061, 0.2927, 0.7427], ["O", 0.8243, 0.7171, 0.9589], ["O", 0.517, 0.6891, 0.9116], ["Ti", 0.9782, 0.9913, 0.8365], ["Ti", 0.9961, 0.7274, 0.674], ["Ti", 0.0272, 0.1552, 0.725], ["Ti", 0.5127, 0.3482, 0.6732], ["Ti", 0.8128, 0.8636, 0.6816], ["O", 0.9618, 0.5837, 0.8594], ["Ti", 0.3515, 0.5839, 0.7842], ["O", 0.6654, 0.3262, 0.9618], ["O", 0.2785, 0.1233, 0.7707], ["O", 0.4869, 0.2004, 0.6948], ["Ti", 0.392, 0.8003, 0.8308], ["O", 0.8111, 0.1775, 0.9593], ["O", 0.169, 0.2989, 0.96], ["Sc", 0.6976, 0.7458, 0.8115], ["O", 0.8744, 0.0185, 0.8667], ["O", 0.8764, 0.5157, 0.7961], ["O", 0.1944, 0.8393, 0.9592], ["O", 0.2622, 0.704, 0.7999], ["Sc", 0.2325, 0.1221, 0.8759], ["O", 0.0691, 0.0514, 0.9096], ["O", 0.6695, 0.4809, 0.696], ["O", 0.628, 0.3143, 0.6487], ["Ti", 0.8548, 0.0157, 0.7746], ["O", 0.421, 0.4023, 0.7051], ["O", 0.1811, 0.5358, 0.7564], ["Ti", 0.5688, 0.5389, 0.7279]]}, "definitions": "The barrier for holes is the channel's valence edge less the insulator's, and that for electrons is the insulator's conduction edge less the channel's. By our own rule, the glass's valence edge passes over one filled level for every 20 anions, which in oxides usually puts it 0.2 to 0.7 eV under the highest, and with nitrogen can put it further. Its conduction edge passes over up to as many empty levels that are spread over fewer than ten atoms.", "run_times": ["r²SCAN and HSE06 on the channel's crystal (4 atoms): 11 s on 16 vCPUs (Intel Xeon).", "melt, quench and vibrations of the glass with PET-MAD, 6 runs (116 atoms): 2,890 to 3,212 s each on 4 vCPUs (AMD EPYC).", "r²SCAN relaxation of the glass in the DFT code, 6 runs (116 atoms): 188 to 432 s each on 16 vCPUs (AMD EPYC, Intel Xeon).", "levels of the glass in the DFT code, once with HSE06 and twice with dielectric-dependent PBE0, 6 runs (116 atoms): 326 to 582 s each on 16 vCPUs (AMD EPYC, Intel Xeon).", "melt and quench of the insulator on the channel with PET-MAD, 10 runs (293 atoms): 1,349 to 1,757 s each on 16 vCPUs (AMD EPYC, Intel Xeon).", "r²SCAN relaxation of the stack in the DFT code, 10 runs (383 atoms): 433 to 1,318 s each on 16 vCPUs (Intel Xeon)."]}